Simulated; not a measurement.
{"formula": "Sr2MnNbO6", "space_group": "C2/m", "property": "electric field gradients and quadrupole couplings", "method": {"name": "r²SCAN+U (U = 1.7 eV on Mn)", "program": "dft", "known_error": "In our tests on 74 crystals, none a known magnet or with a U, 83 quadrupole couplings lay typically 10% from the measured ones, but small ones can be far off, and in four salts with nearly degenerate d orbitals Fe's Mössbauer splittings were mostly 1.6 to 3 times too large."}, "notes": ["The gradients are for atoms at rest. Vzz is the tensor's principal value of largest size. A coupling is the size of eQVzz/h, for the isotope's tabulated quadrupole moment Q (Stone, IAEA, INDC(NDS)-0833, 2021). A site's number counts its element's sites in the structure's order.", "The gradients are those of the magnetic state, whose order, uneven filling of the orbitals or slight distortion can give a site a gradient or an asymmetry that the structure's symmetry forbids. Where it makes a site's atoms differ, the largest is given. An NQR line leaves out the hyperfine field of that order, which would split it.", "The remaining notes are on the crystal's structure and ground state.", "In our tests on oxides, the gap in r²SCAN with a U missed measured ones by 0.5 eV on average, and was about as often too wide as too narrow.", "r²SCAN+U can choose the wrong magnetic order, or give one to a crystal that really has none."], "caution": "Some of these results are doubtful; see the notes after them.", "structure": {"cell": {"a": 7.74, "b": 7.836, "c": 5.644, "beta": 132.85}, "sites": [["Sr", "4g", 0, 0.2473, 0], ["Mn", "2c", 0, 0, 0.5], ["Nb", "2d", 0, 0.5, 0.5], ["O", "4h", 0, 0.2463, 0.5], ["O", "4i", 0.2093, 0, 0.4276], ["O", "4i", 0.3013, 0, 0.0305]], "relaxed_in": "r²SCAN+U (U = 1.7 eV on Mn)", "starting_structure": "a calculated one from the Materials Project"}, "values": {"sites": {"Sr": {"Vzz_1e21_V_per_m2": -4.09, "asymmetry": 0.36, "isotope": "87Sr", "quadrupole_coupling_size_MHz": 30.2, "highest_NQR_line_MHz": 4.98}, "Mn": {"Vzz_1e21_V_per_m2": -3.93, "asymmetry": 0.05, "isotope": "55Mn", "quadrupole_coupling_size_MHz": 31.3, "highest_NQR_line_MHz": 9.39}, "Nb": {"Vzz_1e21_V_per_m2": -7.94, "asymmetry": 0.02, "Vzz_axis": "towards a neighbouring O", "isotope": "93Nb", "quadrupole_coupling_size_MHz": 61.5, "highest_NQR_line_MHz": 10.2}, "O1": {"Vzz_1e21_V_per_m2": 4.19, "asymmetry": 0.11, "isotope": "17O", "quadrupole_coupling_size_MHz": 2.59, "highest_NQR_line_MHz": 0.776}, "O2": {"Vzz_1e21_V_per_m2": 4.64, "asymmetry": 0.04, "isotope": "17O", "quadrupole_coupling_size_MHz": 2.87, "highest_NQR_line_MHz": 0.861}, "O3": {"Vzz_1e21_V_per_m2": 0.6, "asymmetry": 0.91, "isotope": "17O", "quadrupole_coupling_size_MHz": 0.374, "highest_NQR_line_MHz": 0.1}}}, "ground_state": {"method": "r²SCAN+U", "program": "dft", "energy_above_hull_meV_per_atom": 0, "magnetic_order": "antiferromagnetic"}, "notes_on_the_results": {"notes": ["By Löwdin's projections, Nb's d orbitals hold 3.12 electrons, and dxy + dx²−y² − (dxz + dyz)/2 − dz² is −0.05, with z along the axis of Vzz. These counts move charge from anions to cations, so they compare only between sites with like neighbours, and to about 0.03 electron. A positive imbalance makes Vzz more positive, but uneven p orbitals, which aren't counted, often outweigh it.", "Where the asymmetry is near 1, Vzz's sign and axis say little.", "The remaining notes are on the crystal's structure and ground state.", "The electrons with a U may settle in several states, and this is the lowest that a search found in this cell."]}, "run_times": {"this_property": ["r²SCAN+U single point with electric field gradients (20 atoms, 150 k-points, spin-polarised): 41 s on 16 vCPUs (AMD EPYC).", "r²SCAN+U single point (20 atoms, 150 k-points, spin-polarised): 32 s on 16 vCPUs (AMD EPYC).", "Together these used 19 vCPU-minutes."]}}